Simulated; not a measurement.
{"formula": "Sr2CdAs2", "space_group": "Cmc2_1", "property": "Raman spectrum", "method": {"name": "harmonic modes at Γ, from force constants by displacements in r²SCAN+rVV10, and Born charges and Raman tensors by perturbation theory in r²SCAN, with Placzek's formula for a powder's areas at 532 nm and 300 K, off resonance", "program": "The DFT code, with our own scripts for the modes, their symmetries and their areas", "known_error": "In our tests on 40 insulators, half of 110 measured Raman lines were met within 1.4%, and nine in ten within 7%; the line of largest area was the one that is measured strongest in 8 of 10 crystals (whose spectra we took from memory), and no efficiency was set against a measured one."}, "notes": ["Strongest means of largest area. Widths aren't calculated, and a narrow line may stand taller.", "Only a few kinds of bond are examined in naming a mode's motion, so it may also stretch others.", "Stability away from Γ wasn't calculated."], "caution": "Some of these results are doubtful; see the notes after them.", "values": {"lines_allowed_by_symmetry": 27, "strongest_line_cm-1": 143, "strongest_line_percent_of_area": 24, "strongest_line_efficiency_1e-9_per_cm_per_sr": 790, "total_efficiency_1e-9_per_cm_per_sr": 3200, "lines": [{"frequency_cm-1": 69, "symmetry": "A1", "area_percent_of_strongest": 12, "kinetic_energy_and_motion": "Cd 49%, As 30%, Sr 21%"}, {"frequency_cm-1": 71, "symmetry": "B2", "area_percent_of_strongest": 1, "kinetic_energy_and_motion": "Cd 59%, Sr 23%, As 18%"}, {"frequency_cm-1": 73, "symmetry": "A2", "area_percent_of_strongest": 40, "kinetic_energy_and_motion": "Cd 37%, Sr 33%, As 29%"}, {"frequency_cm-1": 79, "symmetry": "A1", "area_percent_of_strongest": 7, "kinetic_energy_and_motion": "Sr 46%, Cd 44%"}, {"frequency_cm-1": 86, "symmetry": "A1", "area_percent_of_strongest": 25, "kinetic_energy_and_motion": "Sr 61%, As 26%"}, {"frequency_cm-1": 87, "symmetry": "B1", "area_percent_of_strongest": "<1", "kinetic_energy_and_motion": "Sr 82%, As 18%"}, {"frequency_cm-1": 94, "symmetry": "A2", "area_percent_of_strongest": "<1", "kinetic_energy_and_motion": "Sr 60%, Cd 31%"}, {"frequency_cm-1": 95, "symmetry": "B2", "area_percent_of_strongest": 1, "kinetic_energy_and_motion": "Sr 54%, Cd 29%, As 16%"}, {"frequency_cm-1": 100, "symmetry": "A1", "area_percent_of_strongest": 54, "kinetic_energy_and_motion": "Sr 71%, As 17%"}, {"frequency_cm-1": 103, "symmetry": "B2", "area_percent_of_strongest": 5, "kinetic_energy_and_motion": "Sr 36%, Cd 34%, As 30%"}, {"frequency_cm-1": 104, "symmetry": "B1", "area_percent_of_strongest": 1, "kinetic_energy_and_motion": "Cd 47%, As 27%, Sr 26%"}, {"frequency_cm-1": 113, "symmetry": "A2", "area_percent_of_strongest": "<1", "kinetic_energy_and_motion": "Sr 94%"}, {"frequency_cm-1": 128, "symmetry": "A1", "area_percent_of_strongest": 33, "kinetic_energy_and_motion": "Sr 49%, Cd 29%, As 22%"}, {"frequency_cm-1": 129, "symmetry": "B2", "area_percent_of_strongest": 12, "kinetic_energy_and_motion": "Sr 55%, As 45%"}, {"frequency_cm-1": 131, "symmetry": "A2", "area_percent_of_strongest": 13, "kinetic_energy_and_motion": "As 91%"}, {"frequency_cm-1": 143, "symmetry": "A1", "area_percent_of_strongest": 100, "kinetic_energy_and_motion": "As 67%, Sr 30%"}, {"frequency_cm-1": 145, "symmetry": "B2", "area_percent_of_strongest": "<1", "kinetic_energy_and_motion": "Sr 54%, As 30%, Cd 16%"}, {"frequency_cm-1": 146, "symmetry": "A1", "area_percent_of_strongest": 3, "kinetic_energy_and_motion": "As 56%, Sr 40%"}, {"frequency_cm-1": 152, "symmetry": "B1", "area_percent_of_strongest": 3, "kinetic_energy_and_motion": "As 53%, Sr 47%"}, {"frequency_cm-1": 154, "symmetry": "B2", "area_percent_of_strongest": 4, "kinetic_energy_and_motion": "As 52%, Sr 25%, Cd 23%; stretches Cd–As"}, {"frequency_cm-1": 158, "symmetry": "A1", "area_percent_of_strongest": 44, "kinetic_energy_and_motion": "As 77%, Sr 20%; stretches Cd–As"}, {"frequency_cm-1": 161, "symmetry": "B2", "area_percent_of_strongest": 4, "kinetic_energy_and_motion": "Sr 53%, As 46%"}, {"frequency_cm-1": 164, "symmetry": "B2", "area_percent_of_strongest": 8, "kinetic_energy_and_motion": "As 82%; stretches Cd–As"}, {"frequency_cm-1": 178, "symmetry": "B2", "area_percent_of_strongest": 4, "kinetic_energy_and_motion": "Sr 50%, As 48%"}, {"frequency_cm-1": 182, "symmetry": "A1", "area_percent_of_strongest": 38, "kinetic_energy_and_motion": "As 61%, Sr 21%, Cd 18%"}, {"frequency_cm-1": 183, "symmetry": "B1", "area_percent_of_strongest": 2, "kinetic_energy_and_motion": "As 68%, Cd 26%; stretches Cd–As"}, {"frequency_cm-1": 183, "symmetry": "A2", "area_percent_of_strongest": "<1", "kinetic_energy_and_motion": "As 68%, Cd 27%; stretches Cd–As"}], "optical_modes_by_where_symmetry_allows_them": {"Raman": "5A2", "Raman and infrared": "9A1 + 4B1 + 9B2"}, "mean_electronic_permittivity": 8.82}, "structure": {"cell": {"a": 4.446, "b": 16.887, "c": 7.595}, "sites": [["Sr", "4a", 0, 0.0344, 0], ["Sr", "4a", 0, 0.203, 0.3416], ["Cd", "4a", 0, 0.4044, 0.1565], ["As", "4a", 0, 0.1752, 0.7485], ["As", "4a", 0, 0.437, 0.7938]], "relaxed_in": "r²SCAN+rVV10", "starting_structure": "a measured one from the Crystallography Open Database"}, "ground_state": {"method": "r²SCAN+rVV10", "program": "dft", "energy_above_hull_meV_per_atom": 0, "magnetic_order": "none"}, "notes_on_the_results": {"notes": ["In the vibration at 143 cm⁻¹, with the largest move of an atom taken as 0.1 Å, the first-order changes of length include 0.00 to +0.09 Å for Cd–As (2.69 to 2.87 Å long, and changing most at 2.87) and −0.09 to +0.10 Å for Sr–As (3.05 to 3.27 Å long, and changing most at 3.18).", "For the three strongest lines, the sites with at least 15% of the kinetic energy are: As2 (65%) and Sr1 (23%) in the A1 line at 143 cm⁻¹; Sr1 (40%) and Sr2 (31%) in the A1 line at 100 cm⁻¹; As2 (67%) in the A1 line at 158 cm⁻¹. An element's sites are numbered in the structure's order.", "With a least direct gap of only 0.98 eV in r²SCAN+rVV10, the Raman strengths are rough, and in our test a gap of 1.2 eV gave ZnO the wrong strongest line. They grow fast as a gap narrows, so any error in the gap shows in them, and a laser of 2.33 eV that is near the real gap, or above it, gives other strengths, by resonance.", "Polar modes are given at their transverse frequencies, with only the Raman area that is scattered within about 15 cm⁻¹ of those. Their longitudinal and oblique waves scatter at other frequencies, up to 213 cm⁻¹, and are left out of the lines, the total and the shares.", "The remaining notes are on the crystal's structure and ground state.", "At its size, the gap in r²SCAN+rVV10 is typically 20 to 40% too narrow, by our tests, and can be under half the real one."]}, "run_times": {"this_property": ["r²SCAN+rVV10 finite-difference Γ-point phonons with their ground state (10 atoms, 80 k-points): 89 s on 16 vCPUs (AMD EPYC).", "r²SCAN DFPT permittivity and Born charges with their ground state (10 atoms, 80 k-points, 640-point k-mesh for the density and further k-points of its own for the field's response): 2.4 min on 16 vCPUs (AMD EPYC).", "r²SCAN DFPT Raman tensors and χ⁽²⁾ with their ground state (10 atoms, 75 k-points, 1,568-point k-mesh for the density and further k-points of its own for the field's response): 15 min on 16 vCPUs (AMD EPYC).", "Together these used 5.0 vCPU-hours."]}}